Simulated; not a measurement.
{"series": "N replaced by 3 F, on bare VN(100)", "what_changes": "the coverage", "about": "These values are gathered from the members' own records, and the series may have further members that aren't given here. A pair of members is compared in the methods that have both. The methods disagree on it if two put it in opposite orders, each by more than any stated margin, and it's otherwise too close to tell if one is within that margin. Signs are counted likewise. A percentage is null where the mean size is within the margin. Agreement between methods doesn't show that they're right.", "quantities": [{"quantity": "the mean energy of N(surface) + 3 HF(g) → 3 F(surface) + NH₃(g), in eV", "methods_and_checks": ["r²SCAN+rVV10, on the lowest structures that a search on learned potentials and DFT's relaxations found. A mean or a change counts from the starting surface. RPBE and rev-vdW-DF2 are single points on the r²SCAN+rVV10 structures and lattice, and of those only rev-vdW-DF2 has dispersion. The cell keeps the untreated lattice, so a modified layer can be strained. Energies have no zero-point, thermal or spin–orbit terms, and none is a barrier. These values haven't been checked against measurements."], "members": [{"member": "1.5 per nm², or 1/8 for each (1×1) cell of the unreconstructed face", "note": "The added atoms lie on the surface, and break none of its back bonds. Its own record lists a doubt.", "r²SCAN+rVV10": -2.86, "RPBE": -1.71, "rev-vdW-DF2": -2.16}, {"member": "3.0 per nm², or 1/4 for each (1×1) cell of the unreconstructed face", "note": "Back bonds broken in the cell, besides those of the atoms that were exchanged: 3. Added atoms that lie beneath a neighbour: 0. Atoms other than H, N, O, S and halogens that lie over 1.2 Å from the starting places that they best match: 1 V (up to 5.0 Å; 1 lifted by over 1.5 Å, and at most 2.2). New bonds among the surface's own atoms: 1 V–N. Its own record lists a doubt.", "r²SCAN+rVV10": -3.21, "RPBE": -1.66, "rev-vdW-DF2": -1.99}, {"member": "6.0 per nm², or 1/2 for each (1×1) cell of the unreconstructed face", "note": "Back bonds broken in the cell, besides those of the atoms that were exchanged: 2. Added atoms that lie beneath a neighbour: 0. Atoms other than H, N, O, S and halogens that lie over 1.2 Å from the starting places that they best match: 2 V (up to 3.3 Å; 2 lifted by over 1.5 Å, and at most 2.6). Its own record lists a doubt.", "r²SCAN+rVV10": -3.28, "RPBE": -1.8, "rev-vdW-DF2": -1.98}, {"member": "9.0 per nm², or 3/4 for each (1×1) cell of the unreconstructed face", "note": "Back bonds broken in the cell, besides those of the atoms that were exchanged: 5. Added atoms that lie beneath a neighbour: 6. Atoms other than H, N, O, S and halogens that lie over 1.2 Å from the starting places that they best match: 4 V (up to 4.6 Å; 3 lifted by over 1.5 Å, and at most 3.5). Its own record lists a doubt.", "r²SCAN+rVV10": -3.07, "RPBE": -1.73, "rev-vdW-DF2": -1.79}], "agreement": {"margin": 0.03, "all methods": {"on_each_member's_sign": {"agree": 4, "disagree": 0}, "on_each_pair's_order": {"agree": 1, "disagree": 4, "too_close_to_tell": 1}}, "RPBE against r²SCAN+rVV10": {"on_each_member's_sign": {"agree": 4, "disagree": 0}, "on_each_pair's_order": {"agree": 3, "disagree": 2, "too_close_to_tell": 1}, "mean_difference": 1.38, "mean_absolute_difference_as_percent_of_the_mean_size": 44.4, "mean_absolute_difference_in_changes_between_members_as_percent_of_their_mean_size": 95.7}, "rev-vdW-DF2 against r²SCAN+rVV10": {"on_each_member's_sign": {"agree": 4, "disagree": 0}, "on_each_pair's_order": {"agree": 2, "disagree": 3, "too_close_to_tell": 1}, "mean_difference": 1.12, "mean_absolute_difference_as_percent_of_the_mean_size": 36.2, "mean_absolute_difference_in_changes_between_members_as_percent_of_their_mean_size": 132.9}}}, {"quantity": "the change of the work function, in eV", "methods_and_checks": [{"for": ["1.5 per nm², or 1/8 for each (1×1) cell of the unreconstructed face"], "about": "r²SCAN+rVV10, on the lowest structures that a search on learned potentials and DFT's relaxations found. A mean or a change counts from the starting surface. RPBE and rev-vdW-DF2 are single points on the r²SCAN+rVV10 structures and lattice, and of those only rev-vdW-DF2 has dispersion. The cell keeps the untreated lattice, so a modified layer can be strained. Energies have no zero-point, thermal or spin–orbit terms, and none is a barrier. These values haven't been checked against measurements."}, {"for": ["3.0 per nm², or 1/4 for each (1×1) cell of the unreconstructed face", "6.0 per nm², or 1/2 for each (1×1) cell of the unreconstructed face", "9.0 per nm², or 3/4 for each (1×1) cell of the unreconstructed face"], "about": "r²SCAN+rVV10, on the lowest structures that a search on learned potentials and DFT's relaxations found. A mean or a change counts from the starting surface. RPBE and rev-vdW-DF2 are single points on the r²SCAN+rVV10 structures and lattice, and of those only rev-vdW-DF2 has dispersion. The cell keeps the untreated lattice, so a modified layer can be strained. Energies have no zero-point, thermal or spin–orbit terms, and none is a barrier. These values haven't been checked against measurements. A rebuilt layer's shift of levels depends on the structure that its search ended in, which all the methods share. In 76 such layers a second search moved it by a mean 22% (0.24 eV) in r²SCAN+rVV10, and by up to 2 eV, with a change of sign. It moved 78 plain overlayers' shifts by a mean 4%, and seven of those by 0.05 to 0.5 eV."}], "members": [{"member": "1.5 per nm², or 1/8 for each (1×1) cell of the unreconstructed face", "note": "Its own record lists a doubt.", "r²SCAN+rVV10": 1.29, "RPBE": 1.19, "rev-vdW-DF2": 1.14}, {"member": "3.0 per nm², or 1/4 for each (1×1) cell of the unreconstructed face", "note": "Its own record lists a doubt.", "r²SCAN+rVV10": 0.5, "RPBE": 0.42, "rev-vdW-DF2": 0.31}, {"member": "6.0 per nm², or 1/2 for each (1×1) cell of the unreconstructed face", "note": "Its own record lists a doubt.", "r²SCAN+rVV10": 2.02, "RPBE": 1.56, "rev-vdW-DF2": 1.36}, {"member": "9.0 per nm², or 3/4 for each (1×1) cell of the unreconstructed face", "note": "Its own record lists a doubt.", "r²SCAN+rVV10": 2.53, "RPBE": 2.02, "rev-vdW-DF2": 1.78}], "agreement": {"margin": 0.03, "all methods": {"on_each_member's_sign": {"agree": 4, "disagree": 0}, "on_each_pair's_order": {"agree": 6, "disagree": 0}}, "RPBE against r²SCAN+rVV10": {"on_each_member's_sign": {"agree": 4, "disagree": 0}, "on_each_pair's_order": {"agree": 6, "disagree": 0}, "mean_difference": -0.287, "mean_absolute_difference_as_percent_of_the_mean_size": 18.1, "mean_absolute_difference_in_changes_between_members_as_percent_of_their_mean_size": 24.2}, "rev-vdW-DF2 against r²SCAN+rVV10": {"on_each_member's_sign": {"agree": 4, "disagree": 0}, "on_each_pair's_order": {"agree": 6, "disagree": 0}, "mean_difference": -0.437, "mean_absolute_difference_as_percent_of_the_mean_size": 27.6, "mean_absolute_difference_in_changes_between_members_as_percent_of_their_mean_size": 33.3}}}, {"quantity": "the energy to take off VF(g), in eV", "methods_and_checks": ["r²SCAN+rVV10. Each value is one local removal from the lowest structure that a search found, with ligands from within 5 Å. What stays behind was only relaxed, so a value is an upper bound, and can jump by several eV between members with the atom that was within reach and how well its hole heals. All the methods share those structures, so their agreement doesn't make such a jump a trend in etching. None has been checked against a measurement. RPBE and rev-vdW-DF2 are single points on the r²SCAN+rVV10 structures and lattice, and of those only rev-vdW-DF2 has dispersion. The cell keeps the untreated lattice, so a modified layer can be strained. Energies have no zero-point, thermal or spin–orbit terms, and none is a barrier."], "members": [{"member": "1.5 per nm², or 1/8 for each (1×1) cell of the unreconstructed face", "note": "Bonds cut: 4 V–N and 1 V–F. It had 1 of its 1 ligand already. Its own record lists a doubt.", "r²SCAN+rVV10": 5.69, "RPBE": 4.75, "rev-vdW-DF2": 6.09}, {"member": "6.0 per nm², or 1/2 for each (1×1) cell of the unreconstructed face", "note": "Bonds cut: 3 V–F and 1 V–N. It had 1 of its 1 ligand already. Its own record lists a doubt.", "r²SCAN+rVV10": 5.69, "RPBE": 3.96, "rev-vdW-DF2": 4.56}, {"member": "9.0 per nm², or 3/4 for each (1×1) cell of the unreconstructed face", "note": "Bonds cut: 3 V–F. It had 1 of its 1 ligand already. Its own record lists a doubt.", "r²SCAN+rVV10": 5.12, "RPBE": 3.97, "rev-vdW-DF2": 4.61}], "agreement": {"margin": 0.03, "all methods": {"on_each_member's_sign": {"agree": 3, "disagree": 0}, "on_each_pair's_order": {"agree": 1, "disagree": 1, "too_close_to_tell": 1}}, "RPBE against r²SCAN+rVV10": {"on_each_member's_sign": {"agree": 3, "disagree": 0}, "on_each_pair's_order": {"agree": 1, "disagree": 0, "too_close_to_tell": 2}, "mean_difference": -1.27, "mean_absolute_difference_as_percent_of_the_mean_size": 23.2, "mean_absolute_difference_in_changes_between_members_as_percent_of_their_mean_size": 138.6}, "rev-vdW-DF2 against r²SCAN+rVV10": {"on_each_member's_sign": {"agree": 3, "disagree": 0}, "on_each_pair's_order": {"agree": 1, "disagree": 1, "too_close_to_tell": 1}, "mean_difference": -0.413, "mean_absolute_difference_as_percent_of_the_mean_size": 12.4, "mean_absolute_difference_in_changes_between_members_as_percent_of_their_mean_size": 268.4}}}, {"quantity": "the energy to take off NF₃(g), in eV", "methods_and_checks": ["r²SCAN+rVV10. Each value is one local removal from the lowest structure that a search found, with ligands from within 5 Å. What stays behind was only relaxed, so a value is an upper bound, and can jump by several eV between members with the atom that was within reach and how well its hole heals. All the methods share those structures, so their agreement doesn't make such a jump a trend in etching. None has been checked against a measurement. RPBE and rev-vdW-DF2 are single points on the r²SCAN+rVV10 structures and lattice, and of those only rev-vdW-DF2 has dispersion. The cell keeps the untreated lattice, so a modified layer can be strained. Energies have no zero-point, thermal or spin–orbit terms, and none is a barrier."], "members": [{"member": "1.5 per nm², or 1/8 for each (1×1) cell of the unreconstructed face", "note": "Bonds cut: 5 V–N and 7 V–F. It had none of its 3 ligands, and took 3 from other atoms. Its own record lists a doubt.", "r²SCAN+rVV10": 13.07, "RPBE": 9.8, "rev-vdW-DF2": 11.24}, {"member": "3.0 per nm², or 1/4 for each (1×1) cell of the unreconstructed face", "note": "Bonds cut: 4 V–N and 8 V–F. It had none of its 3 ligands, and took 3 from other atoms. Its own record lists a doubt.", "r²SCAN+rVV10": 15.72, "RPBE": 12.12, "rev-vdW-DF2": 13.45}, {"member": "6.0 per nm², or 1/2 for each (1×1) cell of the unreconstructed face", "note": "Bonds cut: 6 V–F and 5 V–N. It had none of its 3 ligands, and took 3 from other atoms. Its own record lists a doubt.", "r²SCAN+rVV10": 14.67, "RPBE": 11.96, "rev-vdW-DF2": 12.58}, {"member": "9.0 per nm², or 3/4 for each (1×1) cell of the unreconstructed face", "note": "Bonds cut: 5 V–N and 5 V–F. It had none of its 3 ligands, and took 3 from other atoms. Its own record lists a doubt.", "r²SCAN+rVV10": 13.99, "RPBE": 11.55, "rev-vdW-DF2": 12.55}], "agreement": {"margin": 0.03, "all methods": {"on_each_member's_sign": {"agree": 4, "disagree": 0}, "on_each_pair's_order": {"agree": 5, "disagree": 0, "too_close_to_tell": 1}}, "RPBE against r²SCAN+rVV10": {"on_each_member's_sign": {"agree": 4, "disagree": 0}, "on_each_pair's_order": {"agree": 6, "disagree": 0}, "mean_difference": -3.0, "mean_absolute_difference_as_percent_of_the_mean_size": 20.9, "mean_absolute_difference_in_changes_between_members_as_percent_of_their_mean_size": 46.8}, "rev-vdW-DF2 against r²SCAN+rVV10": {"on_each_member's_sign": {"agree": 4, "disagree": 0}, "on_each_pair's_order": {"agree": 5, "disagree": 0, "too_close_to_tell": 1}, "mean_difference": -1.91, "mean_absolute_difference_as_percent_of_the_mean_size": 13.3, "mean_absolute_difference_in_changes_between_members_as_percent_of_their_mean_size": 31.9}}}, {"quantity": "the energy to take off VF₅(g), in eV", "methods_and_checks": ["r²SCAN+rVV10. Each value is one local removal from the lowest structure that a search found, with ligands from within 5 Å. What stays behind was only relaxed, so a value is an upper bound, and can jump by several eV between members with the atom that was within reach and how well its hole heals. All the methods share those structures, so their agreement doesn't make such a jump a trend in etching. None has been checked against a measurement. RPBE and rev-vdW-DF2 are single points on the r²SCAN+rVV10 structures and lattice, and of those only rev-vdW-DF2 has dispersion. The cell keeps the untreated lattice, so a modified layer can be strained. Energies have no zero-point, thermal or spin–orbit terms, and none is a barrier."], "members": [{"member": "3.0 per nm², or 1/4 for each (1×1) cell of the unreconstructed face", "note": "Bonds cut: 8 V–F and 1 V–N. It had 4 of its 5 ligands, and took 1 from other atoms. Its own record lists a doubt.", "r²SCAN+rVV10": 6.17, "RPBE": 2.48, "rev-vdW-DF2": 3.92}, {"member": "6.0 per nm², or 1/2 for each (1×1) cell of the unreconstructed face", "note": "Bonds cut: 7 V–F and 1 V–N. It had 4 of its 5 ligands, and took 1 from other atoms. Its own record lists a doubt.", "r²SCAN+rVV10": 5.71, "RPBE": 2.22, "rev-vdW-DF2": 3.38}, {"member": "9.0 per nm², or 3/4 for each (1×1) cell of the unreconstructed face", "note": "Bonds cut: 6 V–F. It had 5 of its 5 ligands, but by the net change it left 1 of those behind, and took 1 from other atoms. Its own record lists a doubt.", "r²SCAN+rVV10": 5.03, "RPBE": 2.91, "rev-vdW-DF2": 3.5}], "agreement": {"margin": 0.03, "all methods": {"on_each_member's_sign": {"agree": 3, "disagree": 0}, "on_each_pair's_order": {"agree": 1, "disagree": 2}}, "RPBE against r²SCAN+rVV10": {"on_each_member's_sign": {"agree": 3, "disagree": 0}, "on_each_pair's_order": {"agree": 1, "disagree": 2}, "mean_difference": -3.1, "mean_absolute_difference_as_percent_of_the_mean_size": 55.0, "mean_absolute_difference_in_changes_between_members_as_percent_of_their_mean_size": 137.7}, "rev-vdW-DF2 against r²SCAN+rVV10": {"on_each_member's_sign": {"agree": 3, "disagree": 0}, "on_each_pair's_order": {"agree": 2, "disagree": 1}, "mean_difference": -2.04, "mean_absolute_difference_as_percent_of_the_mean_size": 36.1, "mean_absolute_difference_in_changes_between_members_as_percent_of_their_mean_size": 70.2}}}]}